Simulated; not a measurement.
{"formula": "In2AlP3", "space_group": "I-4m2", "property": "surface energy and band edges", "of": {"face": "(1 1 6)", "termination": "In2AlP3, with In2AlP3 at 2.04 Å beneath it as cut"}, "method": {"name": "r²SCAN on a slab, with HSE06 for the band edges that are marked so", "program": "dft", "known_error": "In our tests on ten faces, ionisation energies were on average 0.4 eV off in HSE06 and 0.8 in r²SCAN, and up to 1.1 and 1.7 too low (MgO), and seven faces' affinities 0.3 and 0.4 eV off on average, and up to 0.9 and 1.2; the surface energy is untested."}, "notes": ["The band edges are the crystal's own, and leave out the face's states in the gap.", "The cut breaks 5.7 In–P (2.54 to 2.55 Å) and 2.8 Al–P (2.40 Å) bonds per nm², for the two new faces together.", "The slab is bare and stoichiometric. A learned potential (PET-OMat) chose its cut and starting positions, from which r²SCAN relaxed it, with its middle held. A reconstruction may have been missed.", "The remaining notes are on the crystal's structure and ground state.", "The gap in r²SCAN is typically 20 to 30% too narrow, by our tests."], "values": {"surface_energy_J_per_m2": 0.8, "ionisation_energy_eV": 5.49, "electron_affinity_eV": 3.72, "ionisation_energy_hse06_eV": 5.71, "electron_affinity_hse06_eV": 3.61, "gap_at_face_eV": 1.47, "empty_surface_states_below_conduction_bottom_eV": 0.3, "tensile_surface_stress_averaged_over_directions_N_per_m": 0.5, "outer_atoms_move_out_from_slab_middle_A": {"P": {"least": 0.15, "greatest": 0.29}, "In": -0.39, "Al": -0.52}}, "structure": {"cell": {"a": 4.067, "c": 17.308}, "sites": [["In", "4e", 0, 0, 0.3377], ["Al", "2a", 0, 0, 0], ["P", "2c", 0, 0.5, 0.25], ["P", "4f", 0, 0.5, 0.5737]], "relaxed_in": "r²SCAN", "starting_structure": "a calculated one, made by putting other elements into a structure from the Materials Project or the Crystallography Open Database and relaxing it with the learned potential PET-OMat", "slab": {"atoms": 54, "thickness_A": 18.3, "surface_cell": {"a": 5.75, "b": 12.22, "gamma": 90.0}}}, "ground_state": {"method": "r²SCAN", "program": "dft", "energy_above_hull_meV_per_atom": 15, "magnetic_order": "none"}, "run_times": {"this_property": ["The learned potential PET-OMat, first guess at the structure, which DFT may not use (6 atoms): 11 s on 4 vCPUs (AMD EPYC).", "The learned potential PET-OMat, screening and relaxations of candidate slabs, 4 runs (at most 128 atoms): from 22 s (1 face) to 3.1 min (13 faces) on 16 vCPUs, summing to 5.4 min.", "r²SCAN relaxation in a fixed cell, 6 runs (cell with vacuum): from 16 s (24 atoms, 9 k-points, 7 steps) to 32 s (54 atoms, 6 k-points, 6 steps) on 16 vCPUs (AMD EPYC), summing to 2.2 min.", "r²SCAN single point, 13 runs: from 17 s (36 atoms, 8 k-points, cell with vacuum) to 2.0 min (36 atoms, 100 k-points, cell with vacuum) on 16 vCPUs (AMD EPYC), summing to 10 min.", "r²SCAN single point, 12 runs: from 8 s (6 atoms, 96 k-points) to 86 s (6 atoms, 1,428 k-points) on 4 vCPUs (AMD EPYC), summing to 5.5 min.", "r²SCAN single point with band energies, 3 runs (cell with vacuum): from 41 s (36 atoms, 16 k-points, bands at 38 k-points) to 67 s (54 atoms, 10 k-points, bands at 21 k-points) on 16 vCPUs (AMD EPYC), summing to 2.7 min.", "r²SCAN single point with band energies, 2 runs (6 atoms, bands at 1 k-point): 6 s (64 k-points) and 6 s (75 k-points) on 4 vCPUs (AMD EPYC).", "HSE06 single point with band energies (6 atoms, 64 k-points, bands at 1 k-point): 12 s on 16 vCPUs (Intel Xeon).", "HSE06 single point, 3 runs (cell with vacuum): from 30 s (24 atoms, 9 k-points) to 55 s (36 atoms, 3 k-points) on 16 vCPUs (AMD EPYC), summing to 2.3 min.", "Together these used 6.5 vCPU-hours.", "These runs were for 6 cuts of its faces together."]}}